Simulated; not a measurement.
{"formula": "Sc2Zr3Al3", "space_group": "Pm", "property": "plasma frequency and Fermi velocity", "method": {"name": "r²SCAN", "program": "The DFT code and BoltzTraP2 26.3.1", "known_error": "In our tests on 28 metals, its plasma frequencies missed the measured ones by 13% in the median and were mostly too high, most of all in the magnets Fe and FeSn, at 1.7 and 2.6 times the measured."}, "notes": ["BoltzTraP2 interpolated the bands from 1309 irreducible k-points. The sums over the Fermi surface are at 300 K, without spin–orbit coupling. The plasma frequency is Drude's, unscreened. All electrons are taken to have one mean free path λ, which isn't calculated. Correlations that make electrons heavier are left out.", "These are the figures of the magnetic order that is given, and can change much with that order.", "The remaining notes are on the crystal's structure and ground state.", "r²SCAN can give a metal moments that are too large, or that the real one lacks, and can choose the wrong order."], "values": {"plasma_frequency_eV": 1.73, "rms_fermi_velocity_1e5_m_per_s": 1.96, "resistivity_times_mean_free_path_1e-16_ohm_m2": 34.8, "lowest_plasma_frequency_eV": 1.51, "highest_plasma_frequency_eV": 1.96, "resistivity_times_mean_free_path_along_best_axis_1e-16_ohm_m2": 28.4, "resistivity_times_mean_free_path_along_worst_axis_1e-16_ohm_m2": 39.7}, "structure": {"cell": {"a": 5.946, "b": 4.886, "c": 6.021, "beta": 110.35}, "sites": [["Sc", "1a", 0, 0, 0], ["Sc", "1b", 0.2492, 0.5, 0.7594], ["Zr", "1a", 0.4792, 0, 0.4928], ["Zr", "1a", 0.9619, 0, 0.4821], ["Zr", "1b", 0.6924, 0.5, 0.2438], ["Al", "1a", 0.5002, 0, -0.0017], ["Al", "1b", 0.1863, 0.5, 0.2591], ["Al", "1b", 0.7559, 0.5, 0.747]], "relaxed_in": "r²SCAN", "starting_structure": "a calculated one from the Open Quantum Materials Database"}, "ground_state": {"method": "r²SCAN", "program": "dft", "energy_above_hull_meV_per_atom": 98, "magnetic_order": "antiferromagnetic"}, "notes_on_the_results": {"notes": ["The plasma frequency is 1.96 eV at 4° from [10−1], 1.70 at 4° from [101] and 1.51 along b, with a root mean square of 1.73. On their own k-mesh, these sums have 0.61 states per eV and atom at the Fermi level.", "The resistivity times λ is 28.4 × 10⁻¹⁶ Ω m² at 14° from [10−1], 38.9 at 14° from [101] and 39.7 along b, with a harmonic mean of 34.8."]}, "run_times": {"this_property": ["r²SCAN single point with band energies, 8 runs (16 atoms, 280 k-points, spin-polarised): from 37 s (bands at 68 k-points) to 98 s (bands at 320 k-points) on 16 vCPUs, summing to 11 min.", "BoltzTraP2, band interpolation and Boltzmann transport, 4 runs (16 atoms, 18 bands): from 4 s (68 irreducible k-points) to 11 s (1,309 irreducible k-points) on 4 vCPUs (AMD EPYC), summing to 25 s.", "Together these used 2.9 vCPU-hours."]}}